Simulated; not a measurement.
{"formula": "LuYO3", "space_group": "Pnma", "property": "orbital make-up of the electronic states", "method": {"name": "r²SCAN, with Löwdin's projections of the states", "program": "our DFT code", "known_error": "In our tests on 61 crystals, our DFT code and VASP agreed within 0.05 eV on a centre and 1 point on a share nine times in ten, but another choice of orbitals often changes a share by 10 to 60% of itself, and typically moves a centre by 0.1 eV, or by 0.3 for an early metal's d and 0.7 for a metal's p."}, "notes": ["Our DFT code projects the states on free atoms' orbitals, made orthogonal by Löwdin's method, and our own script averages over energy, so counts and shares are approximate.", "A shell's centre is the mean energy of the middle 80% of its filled states, over all its element's atoms, and its marks are the means around their 10% and 90% points. Its count includes its share of the bonds, so a formally empty shell has one too.", "What a shell has below the lowest energy that is counted, as in the 2s bands of N, O and F, is left out, so its count can be short.", "Energies are from the valence-band top, and states are counted down to −12 eV. A shell may have gaps between its marks, so its centre is a mean and needn't be a level. Weight in a distant band can pull a mark far out, and the centre too.", "The shares of the highest filled and the lowest empty state are means over any states that are degenerate with them. Those within 0.3 eV can differ, since a flatter band nearby can outweigh that state.", "The rest of the states lies in shells that aren't named, such as most elements' outer s, or in no orbital, as between the atoms. At the lowest empty state it is so large that the named shells are a poor description. Most metals' empty p shells aren't projected on, so their neighbours' counts and shares take in part of that weight.", "The d shells of Lu and Y are wide enough to take in part of the neighbours' states, so their weight in the filled states can be too high.", "r²SCAN puts Lu's filled 4f levels too high, so their centre is too shallow, and their share of the highest filled states can be too high.", "These states are calculated without spin–orbit coupling, which would split Lu 4f.", "The remaining notes are on the crystal's structure and ground state.", "The gap in r²SCAN is typically 20 to 30% too narrow, by our tests."], "caution": "The crystal's structure or ground state is in some doubt; see the notes after the results.", "values": {"filled_shells": {"Lu 5d": {"electrons_per_atom": 1.2, "centre_eV": -2.71, "lower_mark_eV": -3.6, "upper_mark_eV": -1.3}, "Lu 4f": {"electrons_per_atom": 14.0, "centre_eV": -1.44, "lower_mark_eV": -2.1, "upper_mark_eV": -0.8}, "Y 4d": {"electrons_per_atom": 1.2, "centre_eV": -2.53, "lower_mark_eV": -3.6, "upper_mark_eV": -1.1}, "O 2p": {"electrons_per_atom": 4.9, "centre_eV": -2.05, "lower_mark_eV": -3.4, "upper_mark_eV": -0.6}}, "shares_within_0.3_eV_of_the_valence_band_top_percent": {"O 2p": 65, "Lu 4f": 31, "Y 4d": 1, "Lu 5d": 1, "the rest": 2}, "shares_within_0.3_eV_of_the_conduction_band_bottom_percent": {"Y 4d": 43, "Lu 5d": 27, "O 2p": 9, "the rest": 21}, "shares_of_the_highest_filled_state_percent": {"O 2p": 73, "Lu 4f": 26, "the rest": 1}, "shares_of_the_lowest_empty_state_percent": {"Y 4d": 19, "O 2p": 4, "the rest": 77}}, "structure": {"cell": {"a": 5.854, "b": 8.254, "c": 5.576}, "sites": [["Lu", "4a", 0, 0, 0], ["Y", "4c", 0.0571, 0.25, 0.4789], ["O", "4c", 0.4251, 0.25, 0.6464], ["O", "8d", 0.1904, 0.578, 0.6867]], "relaxed_in": "r²SCAN", "starting_structure": "a calculated one from the Alexandria database"}, "ground_state": {"method": "r²SCAN", "program": "our DFT code", "energy_above_hull_meV_per_atom": 74, "magnetic_order": "none"}, "notes_on_the_results": {"notes": ["The remaining notes are on the crystal's structure and ground state.", "Another structure of this formula, one built by analogy with a form of TmYO₃, in space group C2, lies 72 meV per atom below the crystal."]}, "run_times": {"this_property": ["Our DFT code, r²SCAN single point with density of states (20 atoms, 75 k-points, 700-point k-mesh for the density of states): 42 s on 16 vCPUs (AMD EPYC)."]}}